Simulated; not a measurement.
{"formula": "Ir", "space_group": "P6_3/mmc", "property": "electron–phonon coupling and superconductivity", "method": {"name": "Harmonic phonons and their coupling to the electrons by linear response in PBEsol, with spin–orbit coupling, and then the isotropic Eliashberg equations, with an assumed μ* of 0.13, the conventional value (arXiv:cond-mat/9604124), which we take at the phonons' root mean square energy", "program": "dft", "known_error": "In our tests on 11 heavy superconductors it gave 0.4 to 3.4 times the measured transition temperatures, and typically 0.8 times."}, "notes": ["The mesh of phonons stands for a supercell 14 Å wide. The electrons' smearing of 0.4 eV, with which the phonons were calculated, can hide a weak charge-density wave. For the sums over the Fermi surface, the phonons and their coupling were interpolated onto a much denser mesh.", "Our own script gets the gap at 0 K, which is Δ and not 2Δ, from the isotropic transition by Mitrović's fit, the coherence length from that gap, and the penetration depth from λ and the plasma energy, as means over directions for a crystal without defects.", "It's in PBEsol since we don't run r²SCAN's linear response with spin–orbit coupling."], "caution": "Some of these results are doubtful; see the notes after them.", "values": {"electron_phonon_coupling_lambda": 0.46, "three_lowest_branches_share_of_lambda_percent": 29, "most_strongly_coupled_share_of_the_zone_that_gives_half_of_lambda_percent": 42, "superconducting_temperature_K": 0.87, "superconducting_temperature_at_other_mu_star_K": {"0.10": 1.7, "0.16": 0.39}, "superconducting_temperature_anisotropic_K": 0.93, "superconducting_temperature_by_mcmillans_formula_K": 0.96, "superconducting_temperature_by_allen_and_dynes_formula_K": 0.97, "superconducting_gap_meV": 0.13, "london_penetration_depth_nm": 30, "coherence_length_nm": 620, "sommerfeld_coefficient_with_phonon_enhancement_mJ_per_K2_per_mol_of_formula_units": 3.5, "states_of_both_spins_at_fermi_level_per_eV_per_atom": 1.0, "plasma_energy_eV": 7.9, "root_mean_square_fermi_speed_1e6_m_per_s": 0.58, "coupling_weighted_logarithmic_mean_phonon_energy_meV": 17, "coupling_weighted_root_mean_square_phonon_energy_meV": 18, "lambda_times_mean_square_phonon_energy_meV2": 150, "phonon_energy_below_which_half_of_lambda_lies_meV": 18, "highest_phonon_energy_meV": 25}, "measured": ["Measured on Ir (Fm-3m): Sommerfeld coefficient 3.14 mJ/(K² mol of atoms) (from 1.2 to 20 K, from the heat capacity).", "Measured on Ir (A1, Fm-3m): Sommerfeld coefficient 3.19 mJ/(K²·mol of atoms).", "Measured on Ir (fcc, Fm-3m): electron–phonon coupling constant 0.35.", "Measured on Ir (Fm-3m): electron–phonon coupling constant 0.34 (by McMillan's formula, inverted McMillan formula from Tc and the Debye temperature).", "Measured on Ir (Fm-3m): electron–phonon coupling constant 0.34 (by McMillan's formula).", "Measured on Ir (A1, Fm-3m): superconducting temperature 0.1125 K.", "Measured on Ir (Fm-3m): superconducting temperature 0.113 K."], "structure": {"cell": {"a": 2.721, "c": 8.878}, "sites": [["Ir", "2a", 0, 0, 0], ["Ir", "2c", "1/3", "2/3", 0.25]], "relaxed_in": "r²SCAN", "starting_structure": "a calculated one from the Open Quantum Materials Database"}, "ground_state": {"method": "r²SCAN", "program": "dft", "energy_above_hull_meV_per_atom": 40, "magnetic_order": "none"}, "notes_on_the_results": {"notes": ["The values aren't for the structure given, but for the one to which it relaxes again in PBEsol without spin–orbit coupling, where its volume is 1.1% smaller.", "The anisotropic transition temperature is from equations that let the gap vary over the Fermi surface, and follow the density of states away from the Fermi level. At a quarter of that temperature, the middle 90% of the states at the Fermi level have gaps of 0.119 to 0.156 meV, a spread of 26% of their mean. With a transition under 1 K, that spread is unsure, and isn't among the values.", "With an eighth of the points on the mesh for the Fermi surface, λ comes out 1% lower, and the transition within 0.1 K. The full mesh's density of states is within 3% of the converged one. The phonons' own mesh wasn't refined. At q = (0.5, 0, 0) and q = (0.5, 0, 0.5) in the reciprocal axes of the cell that is given, where a distortion would double the primitive cell, the phonons are merely interpolated, so an instability there could be missed.", "The remaining notes are on the crystal's structure and ground state.", "Another structure of this formula, a measured one (COD 9008470) in space group Fm-3m, lies 40 meV per atom below the crystal."]}, "run_times": {"this_property": ["PBEsol single point (4 atoms, 243 k-points): 4 s on 4 vCPUs (Intel Xeon).", "PBEsol relaxation, 2 runs (4 atoms): 4 s (980 k-points, 6 steps) and 15 s (4,608 k-points, 4 steps) on 4 vCPUs.", "PBEsol+SOC DFPT electron–phonon coupling with its ground state, Boltzmann resistivity and Eliashberg equations (4 atoms, 400 k-points, 50-point q-mesh, 10,800-point fine k- and q-mesh): 11 min on 60 vCPUs (Intel Xeon).", "Together these used 11 vCPU-hours."]}}